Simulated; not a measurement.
{"formula": "Ca3Ga2N4", "space_group": "C2/c", "property": "point defect", "of": {"defect": "Tb on Ca's site", "site": ["Ca", "4e", 0, 0.1016, 0.25]}, "method": {"name": "HSE06 supercell at one k-point, with the atoms held where r²SCAN left them after a search in PBEsol, and corrected for its size, with the 4f electrons of Tb held in the core, as many as Tb³⁺ has", "program": "VASP 6.6.1, with our DFT code for the band gap and the permittivities, and pydefect 0.10.1 for the correction", "known_error": "This sort of defect wasn't checked systematically, but donors' levels deeper than 0.1 eV were 0.3 eV from measured ones on average, and anion vacancies' 0.5 eV; any level at which the 4f shell of Tb gains or loses an electron is missing, and so is any charge that needs one."}, "notes": ["This Tb has its usual valence at a charge of +1, so at −1 the last electrons may be trapped on the host's atoms beside it. Only the nearest neighbours are listed, so longer bonds may be left out.", "The remaining notes are on the crystal's structure and ground state.", "The gap in r²SCAN is typically 20 to 30% too narrow, by our tests."], "caution": "Some of these results are doubtful; see the notes after them.", "structure": {"cell": {"a": 10.628, "b": 8.321, "c": 5.553, "beta": 91.19}, "sites": [["Ca", "4e", 0, 0.1016, 0.25], ["Ca", "8f", 0.1163, 0.3647, 0.5449], ["Ga", "8f", 0.203, 0.1192, 0.9054], ["N", "8f", 0.1178, 0.325, 0.0185], ["N", "8f", 0.158, 0.0812, 0.568]], "relaxed_in": "r²SCAN", "starting_structure": "a measured one from the Crystallography Open Database"}, "values": {"host_band_gap_eV": 3.18, "stable_charges": [1, -1], "transition_levels": [{"charges": "+1/-1", "above_valence_band_eV": 2.94, "below_conduction_band_eV": 0.24}]}, "ground_state": {"method": "r²SCAN", "program": "our DFT code", "energy_above_hull_meV_per_atom": 0, "magnetic_order": "none"}, "notes_on_the_results": {"notes": ["Charges from +1 to −1 were calculated, in a supercell of 72 atoms whose images lie 10.0 Å apart. There, at one mean-value k-point, away from Γ, VASP relaxed ten defect structures with PBEsol, and then, with r²SCAN, the best at each charge that the defect held. A relaxation stops, often at its first step in the second functional, once it is predicted to gain under 4 meV more in the first or 8 meV in the second, and that gain is counted. One that runs out of steps may have up to 50 meV left. The size correction (after Kumagai and Oba) uses a static permittivity of 16 to 23 by axis. Of two sites it is on the one that is lowest at a charge of +1, by 0.09 eV in PBEsol. Its other charges were started only there, and on another site its levels may differ.", "VASP then ran HSE06 on three of the defect's structures and on the perfect cell, with the atoms held. Those are the states that were stable in r²SCAN or might become so, and the hybrid hasn't tested any other charge. The valence-band top is the perfect cell's highest level, moved by r²SCAN's step from its k-point to the true top, and the gap of 3.2 eV is HSE06's by our DFT code.", "As the Fermi level rises through the gap, the defect's charge goes from +1 to −1. (+1/−1) lies 2.94 eV above the valence-band top and 0.24 eV below the conduction-band bottom. It takes more than one electron at once (negative U), and there the charge 0 lies 0.23 eV higher by a hydrogen-like estimate.", "Counting from the valence-band top, the study from r²SCAN's energies, in the same gap, has (+1/−1) at 2.85 eV.", "At a charge of +1, it has 6 N at 2.37 to 2.51 Å and 2 Ga at 2.94 Å, where Ca had 6 N at 2.42 to 2.60 Å and 2 Ga at 2.92 Å. At a charge of −1, it has 6 N at 2.36 to 2.72 Å and 2 Ga at 3.11 Å, where Ca had 6 N at 2.42 to 2.60 Å and 2 Ga at 2.92 Å, and lies 0.3 Å off the site, and 2 N atoms have moved 0.8 to 1.0 Å off their sites.", "The 4f electrons of Tb are held in the core, so any band edge, level or trapping that they would bring is left out. At a charge of −1 the extra electrons spread widely from each of the search's usual starting structures that settled in PBEsol, whose conduction band lies too low. So four distorted starting structures were relaxed again at a k-point where that band lies 0.35 eV higher. The lowest structure that kept those electrons localised was relaxed in r²SCAN at the usual k-point, and kept them there too.", "HSE06 often makes so wide a gap too narrow, by a few tenths of an eV or, in the widest, by over 2 eV, so levels may lie further from one edge or both than is given, and one just inside the true gap may be missed."]}, "run_times": {"this_property": ["Our DFT code, r²SCAN single point (18 atoms, 36 k-points): 9 s on 4 vCPUs (AMD EPYC).", "Our DFT code, HSE06 single point (18 atoms, 36 k-points): 60 s on 16 vCPUs (AMD EPYC).", "Our DFT code, r²SCAN single point with band energies (18 atoms, 90 k-points, bands at 4 k-points): 18 s on 4 vCPUs (AMD EPYC).", "Our DFT code, r²SCAN DFPT Γ-point phonons, permittivity and Born charges with their ground state (18 atoms, 72 k-points, further k-points of its own for the field's response): 47 s on 16 vCPUs (AMD EPYC).", "pydefect, finite-size charge corrections, 16 runs: 2 to 4 s each on 4 vCPUs, summing to 49 s.", "Its runs, timed or not, include those on the perfect crystal, and the semilocal search for the defect's structures."]}}